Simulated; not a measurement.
{"formula": "SnGe7Te8", "space_group": "R3m", "property": "band gap", "method": {"name": "HSE06, without phonons or spin–orbit coupling, but for the values that name the coupling", "program": "dft"}, "notes": ["Whether the gap is direct is left open, since the calculated cell is nearly 8 copies of a smaller one, whose bands it folds together.", "The change that spin–orbit coupling makes to the gap is from HSE06 made self-consistent with it.", "The remaining notes are on the crystal's structure and ground state.", "The ground state's two gaps alone don't show whether spin–orbit coupling has inverted the bands."], "values": {"band_gap_eV": 0.55, "gap_type": null, "least_direct_gap_eV": null, "band_gap_with_spin_orbit_eV": 0.51}, "structure": {"cell": {"a": 8.415, "c": 21.837}, "sites": [["Sn", "3a", 0, 0, 0], ["Ge", "3a", 0, 0, 0.4979], ["Ge", "9b", 0.1672, 0.8328, 0.3267], ["Ge", "9b", 0.1662, 0.8338, 0.8279], ["Te", "3a", 0, 0, 0.2611], ["Te", "3a", 0, 0, 0.7614], ["Te", "9b", 0.1619, 0.8381, 0.5923], ["Te", "9b", 0.1685, 0.8315, 0.0964]], "relaxed_in": "r²SCAN+rVV10", "starting_structure": "an ordered model of a disordered alloy, made by putting other elements into a structure from the Materials Project or the Crystallography Open Database and relaxing it with the learned potential PET-OMat"}, "ground_state": {"method": "r²SCAN+rVV10", "program": "dft", "energy_above_hull_meV_per_atom": 30, "band_gap_eV": 0.37, "band_gap_with_spin_orbit_eV": 0.35, "magnetic_order": "none"}, "notes_on_the_results": {"on_the_method": {"known_error": "In our tests on 27 semiconductors to which it gave under 1 eV, HSE06 missed the measured gap by 0.2 eV on average."}}, "run_times": {"this_property": ["HSE06 single point with band energies, 3 runs (16 atoms, bands at 3 k-points): from 45 s (25 k-points) to 63 s (50 k-points) on 16 vCPUs, summing to 2.8 min.", "HSE06+SOC single point with band energies (16 atoms, 25 k-points, bands at 1 k-point): 6.5 min on 16 vCPUs (AMD EPYC).", "Together these used 2.5 vCPU-hours."]}}